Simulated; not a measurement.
{"formula": "NdCoSi2", "space_group": "Cmcm", "property": "optical response and colour of a metal", "method": {"name": "r²SCAN", "program": "our DFT code", "known_error": "In our tests on 21 metals, its reflectance near 633 nm missed the measured one by 4 percentage points in the median, but by 19 to 28 in copper, TiN and AuAl₂, and in an earlier test by 38 in VN."}, "notes": ["The spectrum is that of independent particles, without local fields or spin–orbit coupling. The free electrons' damping isn't calculated, but taken as 0.1 eV. The transitions between bands are smeared by 0.1 eV, and their lifetimes, which would smooth peaks and dips, are left out.", "A reflectance is a flat surface's at normal incidence, and the colour is that of its mirror reflection in daylight. They and ε are means over polarisations. The film is free-standing and has that mean ε, and the sunlight is AM1.5G. The sphere is far smaller than the wavelength, and a value for a range is a mean over photon energy. The dip is the lowest clear local minimum from 390 to 750 nm, and its place is only rough.", "The 4f electrons of Nd are held in the core, so every transition from or to them is missing.", "The lowest plasmon is taken as the first energy at which ε₁ rises through zero with an ε₂ under 2, or under 5 if that zero is sharp. The strongest peak of energy loss can lie far higher. Over 8 eV ε₁ often grazes zero, so the plasmon can be many eV wide, and another zero could have counted. Its energy hasn't been tested against measurement.", "The remaining notes are on the crystal's structure and ground state.", "Nd is calculated as trivalent, with its 4f electrons held in the core, so their moment and levels are left out. Its PAW file is pslibrary's, regenerated with an added f projector that was set by agreement with VASP."], "values": {"unscreened_plasma_energy_of_free_electrons_eV": 4.41, "least_unscreened_plasma_energy_over_polarisations_eV": 2.66, "polarisation_of_plasmon_and_onset": "along c", "lowest_plasmon_eV": 16.32, "interband_onset_eV": null, "reflectance_percent": {"450 nm": 39, "550 nm": 40, "633 nm": 40, "650 nm": 41}, "permittivity_at_633_nm": {"ε1": 3.8, "ε2": 11}, "dip_in_reflectance": {"wavelength_nm": 440, "reflectance_percent": 39}, "interband_ε2": {"0.5 eV": 42, "0.75 eV": 32, "1 eV": 22, "1.25 eV": 17, "1.5 eV": 13, "2 eV": 11, "3 eV": 13, "5 eV": 11}, "colour_CIELAB": {"L*": 70, "a*": 0, "b*": 1, "C*": 1}, "sunlight_absorbed_by_an_opaque_piece_percent": 48, "daylight_through_a_10_nm_film_percent": 35, "width_of_hyperbolic_range_eV": 0.0, "absorption_of_a_small_sphere_in_water_um2_per_um3": {"400 to 700 nm": 15, "700 to 1350 nm": 8.3}, "mean_interband_ε2_from_800_to_2500_nm": 24}, "structure": {"cell": {"a": 4.154, "b": 16.311, "c": 4.044}, "sites": [["Nd", "4c", 0, 0.1079, 0.25], ["Co", "4c", 0, 0.3183, 0.25], ["Si", "4c", 0, 0.4559, 0.25], ["Si", "4c", 0, 0.75, 0.25]], "relaxed_in": "r²SCAN", "starting_structure": "a calculated one from the Materials Project"}, "ground_state": {"method": "r²SCAN", "program": "our DFT code", "energy_above_hull_meV_per_atom": 0, "magnetic_order_without_4f_moments": "none"}, "notes_on_the_results": {"notes": ["The free electrons' plasma energy is 4.41 eV (4.7 along a, 2.7 along b and 5.4 along c). The plasmon is given for light polarised along c, where the crystal conducts best. That polarisation's ε₁ first rises through zero at 1.97 eV, but with an ε₂ of 9.2 that is too damped to count as a plasmon. The lowest zero that is sharp, or has little loss, is the plasmon at 16.32 eV.", "Up to 8 eV, the mean ε₂ of the transitions between bands has a local peak of 14 at 3.3 eV. For light polarised along c, the ε₂ of the transitions between bands is already over 1 at 0.3 eV, the lowest energy that is looked at, so no onset is given. A clear window, in which it stays under 1 just above the plasmon, is looked for only where the plasmon lies under 5 eV.", "At 633 nm, by axis, ε is 4.4 + 9.1i along a, 7.0 + 15i along b and −0.10 + 9.2i along c. Depending on the polarisation, it reflects 35% along a, 44% along b and 41% along c, a contrast of 9 points.", "The absorption of a small sphere of it in water has no strong, clear peak between 0.5 and 5 eV, but rises to 44 μm² per μm³ by 5 eV. The sphere's plasmon needs ε₁ near −3.5 and a small ε₂.", "From 3.58 eV to 5.76 eV, ε₁ is negative for one polarisation and positive for another, and that is the widest of several such stretches. But to count as hyperbolic it has to be larger in size than ε₂ in both, and no such range is 0.05 eV wide. Within that stretch it comes nearest at 4.28 eV, where ε is 3.6 + 11i along a, −1.4 + 11i along b and 1.2 + 12i along c."]}, "run_times": {"this_property": ["Our DFT code, r²SCAN single point with independent-particle optics (8 atoms, 448 k-points, 61 empty bands): 14 min on 4 vCPUs (AMD EPYC)."]}}